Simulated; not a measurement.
{"defect": "a vacancy of O", "passivant": "2 F", "place": "0.4 Å into the amorphous GeO₂ from interface 1, Ge(001) under GeO₂", "stack": "GeO₂ on Ge(001)", "series": ["the passivants of one O vacancy (at O181, a vacancy of O) in a stack of GeO₂ on Ge(001), by the passivant"], "model": "The clean cell has 193 atoms and is 11.4 × 11.4 Å in the plane. It repeats 18 Å of Ge and 11 Å of amorphous GeO₂, with no vacuum. In the plane the Ge has r²SCAN's lattice constant (a = 5.677 Å). The film is one small, fully bonded network of about 3.6 g/cm³, which stands in for the glass. The channel's atoms with one, two and three bonds to O number 4, 4 and 0 at interface 1, and 1, 4 and 3 at interface 2. The cell is one of 48 networks that were annealed by switching bonds under a model of springs, with six H atoms on chosen sorts of site. The learned potential PET-MAD relaxed the lowest, and r²SCAN chose among eight for a low energy, a clean gap, a small field in the channel and a usual density. The cell was aged until 47 anneals and pushes with PET-MAD proposed nothing that r²SCAN put 0.01 eV lower. r²SCAN then relaxed its atoms and its period. A real interface has many local structures, and this is only one.", "method": "Plane-wave PAW DFT in our DFT code, with waves that fade out about a cutoff of 510 eV and end at 561, the one k-point (¼, ¼, ¼) and 0.01 eV of Gaussian smearing. The meta-GGA r²SCAN and the screened hybrid HSE06 each relaxed all the atoms, at a fixed lattice. The learned potential PET-MAD, which knows no charge, relaxed 48 starts of the bare defect and 54 with the passivant, and proposed their forms. Rough neutral single points, and then the relaxed states' orbitals, suggested which charges could be stable with the Fermi level between about -1.6 and 1.7 eV on HSE06's scale below. No charge past ±4 was tried, nor past ±2 in a cell that differs from the clean one only by an O atom or an added H. r²SCAN relaxed the likeliest forms, and any that were built by rule, with the charge +2, +1, 0, −1 or −2 when bare and 0 with the passivant. In each charge that the bare defect or the passivated one held, it also relaxed any new form among the lowest two that another learned potential found from those forms and 32 or more distortions. For the bare and the passivated defect that search had two rounds, whose starts and forms are counted together, repeats included. The second had more and other distortions, and handed up to twice as many forms to r²SCAN. In the end each charge's Gaussian was moved across the layers from the defect's centre, by its fitted dipole over that charge and by 4 Å at most. The dipole was fitted again there, and that correction is the one used unless it gave a lower energy. The forms were then ranked again. HSE06 relaxed the lowest of them, and further starts. Each charge's lowest state was then solved again with a free spin and a search for lower electronic states. A charge counts only if it stays at the defect, and its periodic images are removed by this study's own solution of Komsa and Pasquarello's model for layered dielectrics. The single points are only of the charges that HSE06 holds. So small a cell can't show a shallow level. A layer's band edges are calculated apart, in the same functional on a k-mesh, and lined up by the potential at its inner atoms. They are the bulk material's, and lack a thin layer's confinement, though a monolayer's are those of the lone sheet. A crystal's have r²SCAN's shift from spin–orbit coupling, which nothing else has, and a glass's lie in the tails of its bands. No energy has vibrations or temperature.", "known_errors": "Against 10 measured activation energies of H₂'s reaction with dangling bonds and of the H's loss, with zero-point terms, HSE06 was 0.35 eV off on average (16% of their size). That missed our marks, but beat predicting no change between like cases. The others' mean misses were: HISS 0.36 eV (17%), r²SCAN 0.39 eV (18%). At the Si and Ge of a channel, its barriers counted from H₂ in the gas were on average 0.33 eV too low (21%), and its energies to free an H atom 0.48 eV too high (18%). Some of the measured barriers count from H₂ dissolved in the oxide, which could move that first error by 0.1 eV (6%) either way. Those are all in Si, SiGe, SiC or SiO₂, and no other material's, passivant's or step's energy was checked. r²SCAN's anharmonic X–H stretches were on average 2.6% from 12 measured ones, some of them on free surfaces. That failed our check, as it did no better between like cases than predicting no change. Against 10 measured levels of dangling bonds at Si and SiC under SiO₂, HSE06 was 0.58 eV off on average (28% of the gap). That failed our check, as it did no better between like cases than predicting no change. On Si its +1/0 levels were on average 0.31 eV too low (28%), and its 0/−1 levels 0.13 eV too high (12%). On SiC those of a C adatom over a second-layer C, which may not be the measured centre, were 2.01 eV too high (62%). Against 46 measured levels of main-group defects in bulk crystals, placed in the middle of such stacks' channels, HSE06 gave a value for 43, and was 0.13 eV off on average (7% of the gap). That missed our marks, but beat predicting no change between like cases. Against 24 measured levels of transition metals placed likewise, HSE06 was 0.18 eV off on average (13% of the gap). That passed our check. Against 9 measured levels in insulators, which are less surely assigned, HSE06 gave a value for 7, and was 0.54 eV off on average (8% of the insulator's calculated gap), mostly too low. That missed our marks, but beat predicting no change between like cases. Against 36 measured valence offsets at insulators, HSE06 was 0.73 eV off on average (36% of their size), mostly too low. That missed our marks, but beat predicting no change between like cases. HSE06's isotropic hyperfine couplings were a median of 22% from 9 measured ones. That missed our marks, but beat predicting no change between like cases. This stack's HSE06 barrier for holes from Ge into amorphous GeO₂, as a mean over its interfaces, is 0.64 eV (16%) under the median of 3 laboratories' measurements, which span 0.9 eV. A 4×4 k-mesh moved r²SCAN's formation energies of seven defects by up to 0.03 eV (about 1%) in a stack on Si that is 12 Å wide, and a Si vacancy's by 0.18 eV (about 5%) in one of 11 Å. The search for forms had one round unless the method says two, and it can miss a lower one, above all in a glass. After one round, a harder search put some charge over 0.1 eV lower in r²SCAN in 18 of 70 random defects, by 0.55 eV on average (19% of those formation energies) and up to 1.3. After two, a third round did so in 8 of 50 others, by 0.47 eV on average (23% of those formation energies) and up to 1.0. A state with fewer than two unpaired electrons had our DFT code's light search for lower electronic states, and its standard one lowered none of 180 such states. In 139 defects, VASP's r²SCAN levels on the same structures differed by 0.02 eV on average (0.8% of the first layer's HSE06 gap). In 73 cases drawn at random, a wider search from another seed found a passivated form over 0.1 eV lower in r²SCAN for 21, by up to 3.44 eV (74% of its binding energy). In 69 cases, VASP's r²SCAN binding energy on the same structures differed by 0.03 eV on average (0.5%).", "notes": ["The lone interstitial: In HSE06's charge −1 it brings the new bonds Ge110–F194 and Ge119–O193.", "Bare: The defect may have further levels in its own layer's wider gap, since a charge whose orbital lies in the bands of Ge can't be kept on it here.", "Bare: At a level outside the gap of Ge, one of the two charges would in time give its carrier to those bands. It stays at the defect here, since this thin cell's gap is wider or its own atoms hold it.", "With the passivant: No other charge was run, as no form had an orbital at the defect that could take one in that range. This cell can't show a shallow level.", "With the passivant: The defect may have further levels in its own layer's wider gap, since a charge whose orbital lies in the bands of Ge can't be kept on it here.", "Bare: In a separate study of the same states, a cell of twice the area moved HSE06's level +2/+1 by -0.12 eV (19% of the gap). So the levels aren't converged to better than that."], "conventions": "Edges, levels and orbitals count from each functional's own valence edge of Ge, where that layer comes nearest to the bare defect, though a lone interstitial inside that layer counts from the edge at its own place. A built-in field makes that edge vary with depth, which moves any energy that changes the charge. A binding energy is what it takes to remove the passivant, and a reaction energy is negative where passivation gives energy off. An energy at an edge or at mid-gap has the Fermi level there in Ge, and each defect in its lowest held charge. Atoms keep their numbers in the clean stack, added ones follow those, and z runs across the layers. Each near atom is at its periodic image nearest the defect, so a bond may cross the cell's edge. An IAO charge is an atom's charge in our DFT code's intrinsic atomic orbitals.", "band_edges_eV": {"HSE06": {"Ge": {"valence": 0.0, "conduction": 0.67}, "amorphous GeO₂": {"valence": -3.54, "conduction": 1.65}}, "HISS": {"Ge": {"valence": 0.0, "conduction": 0.93}, "amorphous GeO₂": {"valence": -4.04, "conduction": 2.24}}, "TASK": {"Ge": {"valence": 0.0, "conduction": 0.73}, "amorphous GeO₂": {"valence": -3.12, "conduction": 2.11}}, "r²SCAN": {"Ge": {"valence": 0.0, "conduction": 0.26}, "amorphous GeO₂": {"valence": -2.87, "conduction": 1.07}}, "G₀W₀ from HSE06, in the bulk crystal, on HSE06's scale, with no like correction to the defect's levels": {"known_error": "G₀W₀'s edges aren't shown to be better than the hybrids'.", "Ge": {"valence": -0.51, "conduction": 0.27}}}, "binding_energy_eV": {"against 2 free F atoms": {"with both in charge 0": {"HSE06": 8.57, "HISS": 8.73, "r²SCAN": 9.04}, "at the valence edge": {"HSE06": 8.57, "HISS": 8.73, "r²SCAN": 9.04}, "at mid-gap": {"HSE06": 8.57, "HISS": 8.73, "r²SCAN": 9.04}, "at the conduction edge": {"HSE06": 8.57, "HISS": 8.73, "r²SCAN": 9.04}}, "against 2 separate atoms of interstitial F, as found at one place 4.5 Å into the amorphous GeO₂": {"at the valence edge, where HSE06 gives that the charge −1": {"HSE06": 3.16, "r²SCAN": 2.59}, "at mid-gap, where HSE06 gives that the charge −1": {"HSE06": 2.5, "r²SCAN": 2.33}, "at the conduction edge, where HSE06 gives that the charge −1": {"HSE06": 1.83, "r²SCAN": 2.06}}}, "reaction_energy_at_mid-gap_eV": {"exchanging atoms with F₂ molecules": {"HSE06": -7.01, "HISS": -7.43, "r²SCAN": -7.33}, "from 2 HF, giving off H₂": {"HSE06": -1.2, "HISS": -1.35, "r²SCAN": -1.7}}, "effect on the gap of Ge": {"bare, it is neutral across the gap; with the passivant, it is neutral across the gap": ["HSE06", "HISS", "r²SCAN"]}, "lowest_held_charges_as_the_Fermi_level_rises_through_that_gap": {"bare": {"HSE06": ["0"], "HISS": ["0"], "TASK": ["0"], "r²SCAN": ["0"]}, "passivated": {"HSE06": ["0"], "HISS": ["0"], "r²SCAN": ["0"]}}, "charge_transition_levels_eV": {"bare": {"+2/+1, which are never the lowest together in HSE06": {"HISS": -0.01}, "+2/0": {"HISS": -0.17, "TASK": -0.58, "r²SCAN": -0.52}, "+1/0, which are never the lowest together in HSE06": {"HSE06": -0.53, "TASK": -0.77, "r²SCAN": -0.72}, "0/−1, which are never the lowest together in HSE06": {"HSE06": 1.03, "HISS": 1.42, "TASK": 1.15, "r²SCAN": 0.66}, "0/−2": {"HSE06": 0.79, "HISS": 1.05, "TASK": 0.86, "r²SCAN": 0.5}, "−1/−2, which are never the lowest together in HSE06": {"r²SCAN": 0.35}}, "passivated": "No deep level was found."}, "agreement_of_the_functionals": {"spread_of_the_binding_energy_at_mid-gap": "0.47 eV, or 5% of HSE06's binding energy", "all_give_the_reaction_with_the_elements_one_sign": true, "all_give_one_effect_on_the_gap": true}, "bare_at_mid-gap_in_HSE06": [{"charge": "0", "net_spin_moment_mu_B": 0, "atoms": [{"atom": "Ge121", "bonds_angstrom": {"O183": 1.765, "O167": 1.781, "O185": 1.797, "Ge95": 2.679}, "bond_angles_degrees": [97.4, 105.0, 105.2, 106.1, 111.7, 128.5], "iao_charge": 1.25, "iao_charge_in_the_clean_stack": 1.65}, {"atom": "Ge95", "bonds_angstrom": {"O170": 1.795, "Ge84": 2.471, "Ge85": 2.506, "Ge121": 2.679}, "bond_angles_degrees": [100.5, 102.0, 107.3, 107.7, 108.0, 127.9], "iao_charge": 0.46, "iao_charge_in_the_clean_stack": 0.94}], "distances_across_the_defect_angstrom": {"Ge121–Ge95": 2.68}, "new_bonds_angstrom": {"Ge95–Ge121": 2.68}, "largest_move_of_a_host_atom_angstrom": {"within 5 Å": 0.48, "beyond": 0.27}, "included_correction_for_periodic_images_eV": 0.0}], "passivated_in_HSE06": [{"charge": "0", "net_spin_moment_mu_B": 0, "atoms": [{"atom": "F194", "bonds_angstrom": {"Ge121": 1.745}, "iao_charge": -0.53}, {"atom": "F195", "bonds_angstrom": {"Ge95": 1.748}, "iao_charge": -0.53}, {"atom": "Ge121", "bonds_angstrom": {"F194": 1.745, "O185": 1.759, "O183": 1.765, "O186": 1.872, "O167": 1.977}, "iao_charge": 1.7, "iao_charge_in_the_clean_stack": 1.65}, {"atom": "Ge95", "bonds_angstrom": {"F195": 1.748, "O170": 1.769, "Ge85": 2.402, "Ge84": 2.42}, "bond_angles_degrees": [101.6, 106.8, 106.9, 107.7, 111.3, 122.4], "iao_charge": 0.99, "iao_charge_in_the_clean_stack": 0.94}], "distances_across_the_defect_angstrom": {"Ge121–Ge95": 4.7}, "new_bonds_angstrom": {"Ge95–F195": 1.75, "Ge121–O186": 1.87, "Ge121–F194": 1.75, "Ge125–O167": 1.91}, "largest_move_of_a_host_atom_angstrom": {"within 5 Å": 1.14, "beyond": 0.42}, "included_correction_for_periodic_images_eV": 0.0, "near_atoms_angstrom": {"F195": [0.7, -0.33, -0.73], "F194": [-1.03, 0.41, 1.08], "Ge95": [-0.36, -1.13, -1.87], "Ge121": [0.04, 1.31, 2.13], "O164": [0.98, -2.23, 1.33], "O170": [-1.43, -2.28, -1.05], "O185": [1.79, 1.26, 2.19], "O183": [-0.36, 2.84, 1.35], "Ge119": [-0.31, -1.97, 2.48], "O167": [-0.01, -0.36, 3.18], "O150": [2.29, 2.31, -0.31], "Ge84": [-1.79, 0.56, -2.86], "O144": [-1.92, -2.15, 1.87], "Ge97": [-1.37, 3.37, -0.01], "Ge92": [-3.09, 1.9, -1.11], "Ge122": [3.03, 2.01, 1.23], "Ge85": [1.2, -2.42, -3.16], "O145": [-4.09, 0.9, 0.04], "O186": [-0.45, 1.83, 3.86], "Ge96": [3.08, 2.45, -1.89], "O165": [3.93, -2.36, -1.3]}}], "higher_forms_with_the_passivant": {"charge 0": {"r²SCAN": [{"eV_higher": 0.17, "net_spin_moment_mu_B": 0, "new_bonds_angstrom": {"Ge95–F195": 1.75, "Ge121–O186": 1.86, "Ge121–F194": 1.78, "Ge125–O167": 1.98}}, {"eV_higher": 0.31, "net_spin_moment_mu_B": 0, "new_bonds_angstrom": {"Ge95–F194": 1.79, "Ge121–F195": 1.75}}, {"eV_higher": 0.83, "net_spin_moment_mu_B": 0, "new_bonds_angstrom": {"Ge95–F194": 1.84, "Ge95–F195": 1.89, "Ge121–O186": 1.89}}]}}, "run_times": ["r²SCAN relaxation in our DFT code, 28 runs (192 to 193 atoms): 118 to 578 s each on 16 vCPUs (AMD EPYC, AMD EPYC 9755, Intel Xeon, Intel Xeon 6975P-C).", "search of the defect's forms with the learned potential PET-MAD, 6 runs (192 to 194 atoms): 104 to 443 s each on 16 vCPUs (AMD EPYC, Intel Xeon).", "r²SCAN single point with a search for lower states in our DFT code, 6 runs (192 to 193 atoms): 145 to 288 s each on 16 vCPUs (AMD EPYC).", "r²SCAN rough single points on the proposed forms in our DFT code, 18 runs (192 to 194 atoms): 28 to 371 s each on 16 vCPUs (AMD EPYC, AMD EPYC 9755, Intel Xeon, Intel Xeon 6975P-C, Intel Xeon Platinum 8488C).", "r²SCAN relaxation in our DFT code (192 atoms): 19 s on one H200.", "relaxations with a learned potential, and not DFT, 14 runs (192 to 194 atoms): 3 to 12 s each on one shared H100.", "HSE06 relaxation in our DFT code, 4 runs (192 to 193 atoms): 317 to 1,155 s each on 32 vCPUs (AMD EPYC, Intel Xeon).", "HSE06 single point with a search for lower states in our DFT code, 3 runs (192 to 193 atoms): 44 to 54 s each on one H200.", "HSE06 relaxation in our DFT code, 4 runs (192 atoms): 21 to 45 s each on one H200.", "HSE06 relaxation in our DFT code, 4 runs (192 to 194 atoms): 19 to 37 s each on one H100.", "HSE06 single point with a search for lower states in our DFT code, 4 runs (192 to 194 atoms): 43 to 50 s each on one H100.", "HSE06 single point with a search for lower states in our DFT code (192 atoms): 828 s on 32 vCPUs (AMD EPYC).", "r²SCAN relaxation in our DFT code, 21 runs (193 to 194 atoms): 12 to 25 s each on one H100.", "r²SCAN single point with a search for lower states in our DFT code, 3 runs (194 atoms): 13 to 14 s each on one H100.", "HISS single point with a search for lower states in our DFT code, 5 runs (192 to 193 atoms): 60 to 80 s each on one H200.", "HISS single point with a search for lower states in our DFT code (192 atoms): 892 s on 32 vCPUs (AMD EPYC).", "TASK single point with a search for lower states in our DFT code, 6 runs (192 to 193 atoms): 150 to 351 s each on 16 vCPUs (AMD EPYC).", "HISS single point with a search for lower states in our DFT code (194 atoms): 70 s on one H100."]}